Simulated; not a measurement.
{"formula": "AgCuNpCl6", "space_group": "P-31c", "property": "Mössbauer parameters", "of": {"nucleus": "237Np"}, "method": {"name": "r²SCAN+rVV10", "program": "dft", "known_error": "In our tests its isomer shifts missed 6 measured ones by 6 mm/s on average, of a range of 92."}, "notes": ["The parameters are for atoms at rest. They are calculated with harder PAW data than usual. Velocities are for the γ ray of 59.54 keV. They are calculated without the U, on the structure and in the magnetic order that r²SCAN+U+rVV10 gave. The coupling is eQVzz, for the ground level's tabulated quadrupole moment Q of +3886 mb (Stone, IAEA, INDC(NDS)-0833, 2021).", "The isomer shift is against NpAl₂, from the density at the nucleus by a straight line that is fitted to the measured shifts of 6 sites. So few sites, of which only one is in a metal, make the known error itself unsure. The one of Np(VI) was missed by 16 mm/s when it was left out of the fit. We haven't compared this nucleus's calculated couplings with measured ones.", "Spin–orbit coupling is left out, which can move the gradients at and beside Np. In our tests it moved some heavy elements' by next to nothing, and Bi's in Bi₂Se₃ by over half.", "The gradients are those of the magnetic state, whose order, uneven filling of the orbitals or slight distortion can give a site a gradient or an asymmetry that the structure's symmetry forbids.", "The remaining notes are on the crystal's structure and ground state.", "A partly filled 5f shell has several states in r²SCAN, and a calculation can end in one that is up to 0.1 eV per atom above the lowest, with another gap and another ranking of the magnetic orders.", "The ground state's moments on neptunium are the spins alone, without the orbital moments that spin–orbit coupling brings. The real moments on neptunium, and their order, may be quite different, or they may vanish.", "r²SCAN puts the filled 5f levels of neptunium too high and the empty ones too low, so the real gap may be much wider than r²SCAN's, as it was by 1.5 to 2 eV in our tests of three dioxides.", "r²SCAN+U+rVV10 can choose the wrong magnetic order, or give one to a crystal that really has none."], "caution": "The crystal's structure or ground state is in some doubt; see the notes after the results.", "values": {"sites": {"Np": {"isomer_shift_mm_per_s": -2, "quadrupole_coupling_mm_per_s": null}}}, "structure": {"cell": {"a": 6.412, "c": 12.179}, "sites": [["Ag", "2b", 0, 0, 0], ["Cu", "2c", "1/3", "2/3", 0.25], ["Np", "2d", "2/3", "1/3", 0.25], ["Cl", "12i", 0.0102, 0.3504, 0.1274]], "relaxed_in": "r²SCAN+U+rVV10 (U = 3 eV on Cu)", "starting_structure": "a calculated one from the Alexandria database"}, "ground_state": {"method": "r²SCAN+U+rVV10", "program": "dft", "energy_above_hull_meV_per_atom": 16, "magnetic_order": "ferromagnetic", "kind_of_order_is_decided_in_this_method": false}, "notes_on_the_results": {"notes": ["At Np the calculation gives a quadrupole coupling eQVzz of −1.50 mm/s, from Vzz = −0.77 along c and η = 0, with Vzz in 10²¹ V/m².", "No quadrupole coupling is given as a value, since the f shell may be partly filled, and this calculation can't be relied on for which of its orbitals are filled.", "No hyperfine field is given, since at Np it usually comes mostly from the 5f electrons' orbital moment, which needs spin–orbit coupling.", "The remaining notes are on the crystal's structure and ground state.", "The magnetic order is undecided, since the lowest states are too close to rank with confidence."]}, "run_times": {"this_property": ["r²SCAN+rVV10 single point (18 atoms, 32 k-points, spin-polarised): 2.0 min on 4 vCPUs (Intel Xeon).", "r²SCAN+rVV10 single point (18 atoms, 108 k-points, spin-polarised): 23 s on 16 vCPUs (AMD EPYC).", "r²SCAN+rVV10 single point with electric field gradients (18 atoms, 108 k-points, spin-polarised, 800 eV cutoff): 2.2 min on 16 vCPUs (Intel Xeon).", "Together these used 49 vCPU-minutes."]}}